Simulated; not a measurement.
{"formula": "Sr2HfCl8", "space_group": "C2/m", "property": "electric field gradients and quadrupole couplings", "method": {"name": "r²SCAN+rVV10", "program": "dft", "known_error": "In our tests on 74 crystals, 83 quadrupole couplings of various elements lay typically 10% from the measured ones, and within 25% four times in five, though small ones can be far off."}, "notes": ["The gradients are for atoms at rest. Vzz is the tensor's principal value of largest size. A coupling is the size of eQVzz/h, for the isotope's tabulated quadrupole moment Q (Stone, IAEA, INDC(NDS)-0833, 2021). A site's number counts its element's sites in the structure's order.", "Spin–orbit coupling is left out, which can move the gradients at and beside Hf. In our tests it moved some heavy elements' by next to nothing, and Bi's in Bi₂Se₃ by over half.", "The remaining notes are on the crystal's structure and ground state.", "The gap of a halide in r²SCAN+rVV10 is typically 25 to 35% too narrow, by our tests."], "caution": "Some of these results are doubtful; see the notes after them.", "structure": {"cell": {"a": 11.873, "b": 9.244, "c": 5.817, "beta": 101.15}, "sites": [["Sr", "4i", 0.3477, 0, 0.1678], ["Hf", "2a", 0, 0, 0], ["Cl", "4i", 0.1369, 0, 0.3648], ["Cl", "4i", 0.4059, 0, 0.7025], ["Cl", "8j", 0.1206, 0.1824, 0.8564]], "relaxed_in": "r²SCAN+rVV10", "starting_structure": "a calculated one from the Alexandria database"}, "values": {"sites": {"Sr": {"Vzz_1e21_V_per_m2": -3.84, "asymmetry": 0.61, "isotope": "87Sr", "quadrupole_coupling_size_MHz": 28.3, "highest_NQR_line_MHz": 4.57}, "Hf": {"Vzz_1e21_V_per_m2": -15.0, "asymmetry": 0.18, "isotope": "177Hf", "quadrupole_coupling_size_MHz": 1221, "highest_NQR_line_MHz": 261}, "Cl1": {"Vzz_1e21_V_per_m2": 4.38, "asymmetry": 0.71, "Vzz_axis": "at 13° to its shortest bond (to Hf)", "isotope": "35Cl", "quadrupole_coupling_size_MHz": 8.66, "highest_NQR_line_MHz": 4.68}, "Cl2": {"Vzz_1e21_V_per_m2": 3.4, "asymmetry": 0.81, "Vzz_axis": "towards a neighbouring Sr", "isotope": "35Cl", "quadrupole_coupling_size_MHz": 6.71, "highest_NQR_line_MHz": 3.71}, "Cl3": {"Vzz_1e21_V_per_m2": 7.61, "asymmetry": 0.55, "Vzz_axis": "towards a neighbouring Hf", "isotope": "35Cl", "quadrupole_coupling_size_MHz": 15.0, "highest_NQR_line_MHz": 7.89}}}, "ground_state": {"method": "r²SCAN+rVV10", "program": "dft", "energy_above_hull_meV_per_atom": 41, "magnetic_order": "none"}, "notes_on_the_results": {"notes": ["By Löwdin's projections, Cl1's p orbital along the axis of Vzz holds 1.74 electrons, and the two across it 1.83 each on average; Cl2's p orbital along the axis of Vzz holds 1.81 electrons, and the two across it 1.86 each on average; Cl3's p orbital along the axis of Vzz holds 1.73 electrons, and the two across it 1.85 each on average. These counts move charge from anions to cations, so they compare only between sites with like neighbours, and to about 0.03 electron. In our tests an imbalance of under 0.2 electron followed the gradient poorly.", "Where the asymmetry is near 1, Vzz's sign and axis say little."]}, "run_times": {"this_property": ["r²SCAN+rVV10 single point with electric field gradients (11 atoms, 147 k-points): 11 s on 16 vCPUs (Intel Xeon).", "r²SCAN+rVV10 single point (11 atoms, 147 k-points): 15 s on 16 vCPUs (Intel Xeon).", "Together these used 6.9 vCPU-minutes."]}}